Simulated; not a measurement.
{"formula": "ScMnPdPt", "space_group": "F-43m", "property": "magnetocrystalline anisotropy and orbital moments", "method": {"name": "r²SCAN with spin–orbit coupling, by second variation with a local stand-in for r²SCAN's exchange–correlation kernel in the spins' response", "program": "dft", "known_error": "We haven't tested its orbital moments against measurements."}, "notes": ["Orbital moments are means over a site's atoms, within atomic spheres, in second variation, and positive where parallel to the atom's spin.", "The finest k-mesh has 512 points, with 49 empty bands and a smearing of 0.1 eV.", "The remaining notes are on the crystal's structure and ground state.", "r²SCAN can give a metal moments that are too large, or that the real one lacks, and can choose the wrong order."], "values": {"anisotropy_constant_MJ_per_m3": null, "spin_magnetisation_T": 0.83, "orbital_moments_μB": {"spins along a": {"Mn": 0.005, "Pd": 0.015, "Pt": 0.037}}}, "structure": {"cell": {"a": 6.397}, "sites": [["Sc", "4a", 0, 0, 0], ["Mn", "4b", 0.5, 0.5, 0.5], ["Pd", "4c", 0.25, 0.25, 0.25], ["Pt", "4d", 0.75, 0.75, 0.75]], "relaxed_in": "r²SCAN", "starting_structure": "a calculated one from the Alexandria database"}, "ground_state": {"method": "r²SCAN", "program": "dft", "energy_above_hull_meV_per_atom": 45, "magnetic_order": "ferromagnetic"}, "notes_on_the_results": {"notes": ["Spin–orbit coupling is added to the collinear state by second variation. In r²SCAN the spin moments within atomic spheres are Mn 4.23, Pd 0.14, Pt 0.19 μB.", "The crystal and its order are cubic, so to second order in the coupling no direction is favoured. The fourth-order constant that is left isn't calculated. In a metal it is usually some hundredths of a MJ/m³, but can be much more where an atom has a large orbital moment."]}, "run_times": {"this_property": ["r²SCAN single point with force-theorem magnetic anisotropy (4 atoms, 8×8×8 k-mesh, spin-polarised): 36 s on 4 vCPUs (Intel Xeon)."]}}